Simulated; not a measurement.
{"formula": "Ca2PtSnO6", "space_group": "P2_1/c", "property": "Bader charges", "method": {"name": "r²SCAN, with Bader's analysis of the density", "program": "our DFT code", "known_error": "In our tests on over 100 crystals, our DFT code's and VASP's mean charges of an element differed by 0.01 e in the median, and by about 0.3 e at most, in perchlorates, where our DFT code's match a calculation with all the electrons."}, "notes": ["A Bader charge is not an oxidation state: in a salt it's usually smaller, and in an alloy it also counts how the atoms share the space.", "Our own script averages the atoms' charges, and gives any maximum of the density on a bond between two like atoms of a non-metal or metalloid to those atoms.", "The values leave out spin–orbit coupling.", "The remaining notes are on the crystal's structure and ground state.", "In our tests on compounds of Rh, Ir, Pd, Pt or Au with oxygen or a halogen, the gap in r²SCAN was typically 30 to 50% narrower than HSE06's, which may itself be too wide."], "structure": {"cell": {"a": 5.456, "b": 5.64, "c": 9.451, "beta": 124.56}, "sites": [["Ca", "4e", 0.2319, 0.0589, 0.7487], ["Pt", "2a", 0, 0, 0], ["Sn", "2d", 0.5, 0, 0.5], ["O", "4e", 0.1398, 0.2014, 0.4462], ["O", "4e", 0.245, 0.6999, 0.4441], ["O", "4e", 0.3537, 0.0382, 0.2471]], "relaxed_in": "r²SCAN", "starting_structure": "a calculated one from the Alexandria database"}, "values": {"mean_charges_e": {"Ca": 1.6, "Pt": 1.62, "Sn": 2.55, "O": -1.23}, "mean_basin_volumes_Å3": {"Ca": 11.3, "Pt": 12.5, "Sn": 9.8, "O": 12.5}}, "ground_state": {"method": "r²SCAN", "program": "our DFT code", "energy_above_hull_meV_per_atom": 37, "magnetic_order": "none"}, "run_times": {"this_property": ["Our DFT code, r²SCAN single point with Bader charges (20 atoms, 160 k-points): 24 s on 16 vCPUs (Intel Xeon)."]}}